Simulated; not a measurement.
{"formula": "ScTiRhIr", "space_group": "F-43m", "property": "plasma frequency and Fermi velocity", "method": {"name": "r²SCAN", "program": "The DFT code and BoltzTraP2 26.3.1", "known_error": "In our tests on 28 metals, its plasma frequencies missed the measured ones by 13% in the median and were mostly too high, most of all in the magnets Fe and FeSn, at 1.7 and 2.6 times the measured."}, "notes": ["BoltzTraP2 interpolated the bands from 120 irreducible k-points. The sums over the Fermi surface are at 300 K, without spin–orbit coupling. The plasma frequency is Drude's, unscreened. All electrons are taken to have one mean free path λ, which isn't calculated. Correlations that make electrons heavier are left out."], "values": {"plasma_frequency_eV": 4.6, "rms_fermi_velocity_1e5_m_per_s": 4.11, "resistivity_times_mean_free_path_1e-16_ohm_m2": 9.91}, "structure": {"cell": {"a": 6.304}, "sites": [["Sc", "4a", 0, 0, 0], ["Ti", "4b", 0.5, 0.5, 0.5], ["Rh", "4c", 0.25, 0.25, 0.25], ["Ir", "4d", 0.75, 0.75, 0.75]], "relaxed_in": "r²SCAN", "starting_structure": "a calculated one from the Alexandria database"}, "ground_state": {"method": "r²SCAN", "program": "dft", "energy_above_hull_meV_per_atom": 60, "magnetic_order": "none"}, "notes_on_the_results": {"notes": ["On their own k-mesh, these sums have 0.75 states per eV and atom at the Fermi level."]}, "run_times": {"this_property": ["r²SCAN single point with band energies, 3 runs (4 atoms, 9×9×9 k-mesh): from 6 s (bands at 56 k-points) to 19 s (bands at 320 k-points) on 4 vCPUs (Intel Xeon), summing to 33 s.", "BoltzTraP2, band interpolation and Boltzmann transport, 2 runs (4 atoms, 4 bands): 3 s (56 irreducible k-points) and 4 s (120 irreducible k-points) on 4 vCPUs (AMD EPYC).", "Together these used 2.7 vCPU-minutes."]}}